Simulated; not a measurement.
{"formula": "BaSc4O6", "space_group": "Cmcm", "property": "electric field gradients and quadrupole couplings", "method": {"name": "r²SCAN", "program": "dft", "known_error": "In our tests on 74 crystals, 83 quadrupole couplings of various elements lay typically 10% from the measured ones, and within 25% four times in five, though small ones can be far off."}, "notes": ["The gradients are for atoms at rest. Vzz is the tensor's principal value of largest size. A coupling is the size of eQVzz/h, for the isotope's tabulated quadrupole moment Q (Stone, IAEA, INDC(NDS)-0833, 2021). A site's number counts its element's sites in the structure's order."], "caution": "Some of these results are doubtful; see the notes after them.", "structure": {"cell": {"a": 3.21, "b": 10.545, "c": 16.389}, "sites": [["Ba", "4c", 0, 0.1551, 0.25], ["Sc", "8f", 0, 0.099, 0.6296], ["Sc", "8f", 0, 0.3634, 0.5409], ["O", "4a", 0, 0, 0], ["O", "4c", 0, 0.851, 0.25], ["O", "8f", 0, 0.2716, 0.0829], ["O", "8f", 0, 0.4709, 0.6457]], "relaxed_in": "r²SCAN", "starting_structure": "a calculated one from the Alexandria database"}, "values": {"sites": {"Ba": {"Vzz_1e21_V_per_m2": -11.6, "asymmetry": 0.5, "isotope": "137Ba", "quadrupole_coupling_size_MHz": 66.2, "highest_NQR_line_MHz": 34.5}, "Sc1": {"Vzz_1e21_V_per_m2": -1.23, "asymmetry": 0.79, "Vzz_axis": "along a", "isotope": "45Sc", "quadrupole_coupling_size_MHz": 6.55, "highest_NQR_line_MHz": 1.31}, "Sc2": {"Vzz_1e21_V_per_m2": -3.14, "asymmetry": 0.29, "Vzz_axis": "towards a neighbouring O", "isotope": "45Sc", "quadrupole_coupling_size_MHz": 16.7, "highest_NQR_line_MHz": 3.55}, "O1": {"Vzz_1e21_V_per_m2": 1.23, "asymmetry": 0.77, "isotope": "17O", "quadrupole_coupling_size_MHz": 0.759, "highest_NQR_line_MHz": 0.209}, "O2": {"Vzz_1e21_V_per_m2": -1.85, "asymmetry": 0.45, "isotope": "17O", "quadrupole_coupling_size_MHz": 1.14, "highest_NQR_line_MHz": 0.331}, "O3": {"Vzz_1e21_V_per_m2": 0.95, "asymmetry": 0.37, "isotope": "17O", "quadrupole_coupling_size_MHz": 0.589, "highest_NQR_line_MHz": 0.172}, "O4": {"Vzz_1e21_V_per_m2": -1.36, "asymmetry": 0.12, "isotope": "17O", "quadrupole_coupling_size_MHz": 0.839, "highest_NQR_line_MHz": 0.251}}}, "ground_state": {"method": "r²SCAN", "program": "dft", "energy_above_hull_meV_per_atom": 139, "magnetic_order": "none"}, "notes_on_the_results": {"notes": ["At Ba, O1, O2, O3 and O4, a coarser mesh of k-points may change the gradient by up to a quarter, or by 0.04 × 10²¹ V/m² where it is small."]}, "run_times": {"this_property": ["r²SCAN single point with electric field gradients, 2 runs (22 atoms): 37 s (300 k-points) and 44 s (640 k-points) on 16 vCPUs (Intel Xeon)."]}}